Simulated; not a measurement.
{"formula": "Sc6Co2Cu", "space_group": "Immm", "property": "relaxed structure and formation energy", "method": {"name": "r²SCAN", "program": "dft", "known_error": "On magnetic metals in our tests, it missed measured formation enthalpies by 0.08 eV per atom and volumes by 2% on average. Its competing phases and elements may have used any of our builds. Put on one zero, their energies agreed within 0.13 meV per atom in nine of ten, but about one magnetic run in fifty ended in another state."}, "notes": ["A learned potential took the relaxation's first steps, and DFT finished it. No distortion of lower symmetry was looked for, except any that an order of spins or orbitals brings, so the crystal may be unstable against one.", "The hull is built from a list of measured and predicted phases of these elements, in the same method. Most of those were relaxed by a learned potential and then loosely by DFT, which in a few left the potential's cell as it was.", "In our tests the cohesive energies of 22 transition metals missed by 0.4 eV per atom on average, and a compound carries its elements' errors in proportion.", "The states at the Fermi level are averaged over about 0.1 eV.", "A label such as Sc1 counts that element's sites, in the structure's order.", "The formation energy is relative to hcp Sc (ferromagnetic in r²SCAN, unlike the real metal; the moments lower that metal by about 40 meV per Sc atom), ferromagnetic fcc Co (lower in r²SCAN than its usual form) and fcc Cu.", "Our list of phases has no other structure of this formula, so none was compared.", "r²SCAN puts the magnetic metals Cr, Fe and Co too low in energy beside many of their compounds, so one that has been made can seem unstable, most of all where that element is among its competing phases. In our tests, the formation energies of CoSb, Co₂P, Zr₂Co, HfCo₂, FeGe, FeSi and Cr₃Si lay about 0.1 to 0.2 eV per atom above measured ones, but those of Pt's alloys with Cr or Fe (CrPt₃, FePt, FePt₃ and Fe₃Pt) lay about as far below.", "r²SCAN can give a metal moments that are too large, or that the real one lacks, and can choose the wrong order."], "caution": "Some of these results are doubtful; see the notes after them.", "values": {"formation_energy_eV_per_atom": -0.147, "energy_above_hull_meV_per_atom": 53, "cohesive_energy_eV_per_atom": 4.32, "band_gap_eV": 0.0, "states_at_fermi_level_per_eV_per_atom": 0.98, "unenhanced_sommerfeld_coefficient_mJ_per_K2_per_mol_of_atoms": 2.31, "density_g_per_cm3": 4.37, "volume_Å3_per_atom": 19.03, "magnetic_order": "antiferromagnetic", "kind_of_order_is_decided_in_this_method": false, "net_moment_μB_per_formula_unit": 0.0, "dimensions_of_bonding": 3, "is_polar": false, "nearest_neighbours_Å": {"Co–Co": 2.19, "Sc–Co": 2.5, "Sc–Cu": 2.79}, "neighbours": {"Sc1": "3 Co (1 at 2.50 and 2 at 2.70 Å), 1 Cu at 3.11 Å and 10 Sc at 3.11 to 3.37 Å", "Sc2": "2 Co at 2.54 and 2.94 Å, 2 Cu at 2.79 and 2.85 Å and 9 Sc at 3.22 to 3.36 Å", "Sc3": "3 Co (2 at 2.72 and 1 at 2.74 Å), 2 Cu at 2.85 and 3.41 Å and 9 Sc at 3.12 to 3.37 Å", "Co1": "8 Sc (2 at 2.54, 4 at 2.70 and 2 at 2.74 Å), 1 Cu at 2.90 Å and 1 Co at 2.92 Å", "Co2": "1 Co at 2.19 Å and 8 Sc (2 at 2.50, 4 at 2.72 and 2 at 2.94 Å)", "Cu1": "8 Sc (4 at 2.79 and 4 at 2.85 Å) and 2 Co at 2.90 Å", "Cu2": "12 Sc (4 at 2.85, 4 at 3.11 and 4 at 3.41 Å) [icosahedron]"}, "lowest_mixture_of_other_formulas": [{"formula": "ScCo", "space_group": "Pm-3m", "share_of_atoms": 0.444, "formation_energy_eV_per_atom": -0.295, "structure_is_from": "the Materials Project"}, {"formula": "Sc2Cu", "space_group": "Pnma", "share_of_atoms": 0.333, "formation_energy_eV_per_atom": -0.205, "structure_is_by_analogy": true}, {"formula": "Sc", "share_of_atoms": 0.222}], "energy_above_that_mixture_meV_per_atom": 53}, "structure": {"cell": {"a": 8.717, "b": 8.668, "c": 9.067}, "sites": [["Sc", "8l", 0, 0.19, 0.1716], ["Sc", "8m", 0.3074, 0, 0.2453], ["Sc", "8n", 0.321, 0.2756, 0], ["Co", "4e", 0.1674, 0, 0], ["Co", "4i", 0, 0, 0.379], ["Cu", "2b", 0, 0.5, 0.5], ["Cu", "2d", 0.5, 0, 0.5]], "relaxed_in": "r²SCAN", "before_relaxation": {"source": "a calculated one from the Alexandria database", "space_group": "Immm", "cell": {"a": 8.647, "b": 8.707, "c": 9.166}, "sites": [["Sc", "8l", 0, 0.1926, 0.1736], ["Sc", "8m", 0.3055, 0, 0.2437], ["Sc", "8n", 0.3197, 0.2751, 0], ["Co", "4e", 0.1641, 0, 0], ["Co", "4i", 0, 0, 0.3775], ["Cu", "2b", 0, 0.5, 0.5], ["Cu", "2d", 0.5, 0, 0.5]]}}, "notes_on_the_results": {"notes": ["The relaxed crystal is itself among the listed phases, one from Alexandria.", "The magnetic order is undecided, since the lowest states are too close to rank with confidence."]}, "run_times": {"relaxation_and_ground_state": ["The learned potential PET-OMat, first guess at the structure, which DFT may not use (18 atoms): 10 s on 4 vCPUs (AMD EPYC).", "r²SCAN single point, 2 runs (18 atoms): 23 s (5×5×5 k-mesh, light settings) and 46 s (3×3×3 k-mesh, spin-polarised) on 4 vCPUs (AMD EPYC).", "r²SCAN single point, 19 runs (spin-polarised): from 23 s (18 atoms, 5×5×5 k-mesh, light settings) to 8.7 min (36 atoms, 96 k-points, light settings) on 16 vCPUs (AMD EPYC), summing to 32 min.", "r²SCAN relaxation (18 atoms, 108 k-points, spin-polarised, 6 steps): 78 s on 16 vCPUs (AMD EPYC).", "r²SCAN single point, 3 runs (spin-polarised, light settings): from 97 s (18 atoms, 5×5×5 k-mesh) to 8.0 min (36 atoms, 96 k-points) on 16 vCPUs, summing to 16 min.", "r²SCAN single point with band energies (36 atoms, 128 k-points, bands at 92 k-points, spin-polarised): 4.1 min on 16 vCPUs (AMD EPYC).", "Together these used 14 vCPU-hours."]}}